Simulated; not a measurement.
{"formula": "SrTiSi2O7", "space_group": "Cmcm", "property": "Seebeck coefficient against doping and temperature", "of": {"carriers": "holes"}, "method": {"name": "Boltzmann equation at a constant relaxation time, on HSE06's bands with spin–orbit coupling, as our own script fitted them to its levels and r²SCAN's", "program": "The DFT code and BoltzTraP2 26.3.1"}, "notes": ["BoltzTraP2 interpolated the bands from 174 k-points that symmetry leaves distinct, and misses further points near the edges by about 1 meV.", "Each mass is that of one parabolic band with as many holes and the same conductivity or Seebeck coefficient.", "While one sign of carrier conducts, the coefficient depends on how the relaxation time changes with energy, and not on its length. The second set of values has scattering in proportion to the density of states, which in doped crystals missed measurements by more, nearly always falling short, and sometimes had the wrong sign.", "The highest power factor is sought among the dopings of 10¹⁷ to 10²¹ per cm³ that give the coefficient the carriers' own sign, and leave the Fermi level within 0.5 eV of the gap.", "Doping only moves the Fermi level in the static crystal's bands, which is crude at 10²¹ per cm³. Phonon drag and polarons are left out, and whether the crystal can be so doped or so heated isn't calculated.", "The remaining notes are on the crystal's structure and ground state.", "In a wide-gap oxide of Ti, V, Nb, Ta, Mo or W, the gap in r²SCAN is typically 0 to 15% below the measured edge of absorption, by our tests."], "caution": "Some of these results are doubtful; see the notes after them.", "values": {"net_doping_per_cm3": [1e+18, 1e+19, 1e+20, 1e+21], "seebeck_coefficient_microvolt_per_K": {"300 K": [658, 459, 261, 75], "600 K": [715, 516, 318, 122], "900 K": [750, 552, 353, 157]}, "seebeck_coefficient_with_scattering_by_density_of_states_microvolt_per_K": {"300 K": [646, 448, 251, 65], "600 K": [699, 500, 302, 101], "900 K": [727, 528, 330, 128]}, "seebeck_coefficient_by_axis_microvolt_per_K": {"a": {"300 K": [655, 457, 259, 73], "600 K": [710, 512, 314, 116], "900 K": [742, 544, 346, 147]}, "b": {"300 K": [614, 416, 222, 129], "600 K": [840, 643, 454, 314], "900 K": [966, 769, 572, 376]}, "c": {"300 K": [660, 461, 263, 77], "600 K": [718, 520, 321, 126], "900 K": [753, 555, 356, 160]}}, "conductivity_over_relaxation_time_1e18_per_ohm_m_s": {"300 K": [0.019, 0.19, 1.9, 17], "600 K": [0.017, 0.17, 1.7, 15], "900 K": [0.014, 0.14, 1.3, 12]}, "conductivity_over_relaxation_time_by_axis_1e18_per_ohm_m_s": {"a": {"300 K": [0.027, 0.27, 2.7, 25], "600 K": [0.024, 0.24, 2.4, 21], "900 K": [0.019, 0.19, 1.9, 16]}, "b": {"300 K": [0.00017, 0.0017, 0.015, 0.11], "600 K": [0.00018, 0.0018, 0.018, 0.23], "900 K": [0.00034, 0.0034, 0.035, 0.43]}, "c": {"300 K": [0.029, 0.29, 2.9, 27], "600 K": [0.026, 0.26, 2.6, 24], "900 K": [0.022, 0.22, 2.1, 19]}}, "fermi_level_below_the_valence_band_top_eV": {"300 K": [-0.14, -0.08, -0.02, 0.09], "600 K": [-0.33, -0.21, -0.09, 0.07], "900 K": [-0.54, -0.36, -0.18, 0.03]}, "conductivity_mass_in_electron_masses": {"300 K": [1.5, 1.5, 1.5, 1.6], "600 K": [1.7, 1.7, 1.7, 1.9], "900 K": [2.1, 2.1, 2.1, 2.4]}, "seebeck_mass_in_electron_masses": {"300 K": [3.6, 3.6, 3.4, 2.6], "600 K": [2.8, 2.8, 2.7, 2.3], "900 K": [2.4, 2.4, 2.4, 2.2]}, "highest_power_factor_over_relaxation_time_1e10_W_per_m_K2_s": {"300 K": 15, "600 K": 26, "900 K": 30}, "doping_at_that_power_factor_per_cm3": {"300 K": 3e+20, "600 K": 5e+20, "900 K": 7e+20}, "seebeck_coefficient_at_that_power_factor_microvolt_per_K": {"300 K": 170, "600 K": 180, "900 K": 189}, "gap_of_these_bands_eV": 5.75}, "structure": {"cell": {"a": 5.352, "b": 14.462, "c": 7.083}, "sites": [["Sr", "4c", 0, 0.3011, 0.25], ["Ti", "4c", 0, 0.6085, 0.25], ["Si", "8f", 0, 0.1092, 0.5251], ["O", "4a", 0, 0, 0], ["O", "4c", 0, 0.4934, 0.25], ["O", "4c", 0, 0.8606, 0.25], ["O", "16h", 0.25, 0.154, 0.0622]], "relaxed_in": "r²SCAN", "starting_structure": "a calculated one from the Materials Project"}, "ground_state": {"method": "r²SCAN", "program": "dft", "energy_above_hull_meV_per_atom": 13, "magnetic_order": "none"}, "notes_on_the_results": {"notes": ["The bands are r²SCAN's, corrected by a fit to HSE06's own levels at 38 k-points. Near the edges the fit misses a point that is left out of it by about 2 meV, on average.", "The bands have a gap of 5.75 eV, against a gap of 4.25 eV in r²SCAN with spin–orbit coupling.", "Within 0.3 eV of their top, the valence bands have maxima at the zone-boundary point k = (0, 0, 0.5) (one valley, shared by 2 bands) and at a point near k = (0.15, 0.1, 0) (2 valleys, 0.30 eV lower). Here k is in the reciprocal axes of the conventional cell. Valleys with a barrier of under 15 meV between them count as one.", "The values without an axis are for grains of all orientations side by side. It can conduct under 5% as well along b as it does at best, so the coefficient there is of little use."], "on_the_method": {"known_error": "In our only tests with gaps over 1 eV in r²SCAN, on three oxides and TiCoSb, whose gaps reach 2.2 eV, it fell short of all 14 measured coefficients, typically by a third."}}, "run_times": {"this_property": ["r²SCAN+SOC single point with band energies, 6 runs (22 atoms, 48 k-points): from 16 s (bands at 4 k-points) to 44 s (bands at 48 k-points) on 16 vCPUs (AMD EPYC), summing to 3.2 min.", "Gaussian-process model of a hybrid's correction to the bands, 3 runs: 2 to 3 s each on 4 vCPUs (AMD EPYC), summing to 8 s.", "HSE06+SOC single point with band energies, 4 runs (22 atoms, 3×3×3 k-mesh, light settings): from 86 s (bands at 6 k-points) to 97 s (bands at 9 k-points) on 32 vCPUs (AMD EPYC), summing to 6.1 min.", "BoltzTraP2, band interpolation and Boltzmann transport (22 atoms, 16 bands, 174 irreducible k-points): 6 s on 4 vCPUs (AMD EPYC).", "BoltzTraP2, band interpolation and search for valleys (22 atoms, 16 bands, 174 irreducible k-points): 4 s on 4 vCPUs (AMD EPYC).", "Together these used 4.1 vCPU-hours."]}}